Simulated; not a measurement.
{"series": "Sn on B in BAs", "what_changes": "the dopant's concentration, and with it the shape of its ordered array", "about": "These values are gathered from the members' own records, and the series may have further members that aren't given here. A pair of members is compared in the methods that have both. The methods disagree on it if two put it in opposite orders, each by more than any stated margin, and it's otherwise too close to tell if one is within that margin. Signs are counted likewise. A percentage is null where the mean size is within the margin. Agreement between methods doesn't show that they're right.", "quantities": [{"quantity": "free electrons for each dopant, with holes negative", "methods_and_checks": ["Plane-wave PAW calculations in VASP 6.6.1 (our patched build) of ordered supercells with the undoped lattice, on r²SCAN's structures (with rVV10 in a layered host), with no spin–orbit coupling. Our own script unfolds their bands onto the host's."], "members": [{"member": "1.56% of the B sites (5.7×10²⁰ cm⁻³)", "HSE06": 1.0, "r²SCAN": 1.0, "TASK": 1.0, "LAK": 1.0}, {"member": "3.12% of the B sites (1.1×10²¹ cm⁻³)", "HSE06": 1.0, "r²SCAN": 1.0, "TASK": 1.0, "LAK": 1.0}, {"member": "6.25% of the B sites (2.3×10²¹ cm⁻³)", "note": "In HSE06, r²SCAN, TASK and LAK its effect on the Fermi level is uncertain.", "HSE06": 1.0, "r²SCAN": 1.0, "TASK": 1.0, "LAK": 1.0}], "agreement": {"margin": 0.15, "all methods": {"on_each_member's_sign": {"agree": 3, "disagree": 0}, "on_each_pair's_order": {"agree": 0, "disagree": 0, "too_close_to_tell": 3}}, "r²SCAN against HSE06": {"on_each_member's_sign": {"agree": 3, "disagree": 0}, "on_each_pair's_order": {"agree": 0, "disagree": 0, "too_close_to_tell": 3}, "mean_difference": 0.0, "mean_absolute_difference_as_percent_of_the_mean_size": 0.0, "mean_absolute_difference_in_changes_between_members_as_percent_of_their_mean_size": null}, "TASK against HSE06": {"on_each_member's_sign": {"agree": 3, "disagree": 0}, "on_each_pair's_order": {"agree": 0, "disagree": 0, "too_close_to_tell": 3}, "mean_difference": 0.0, "mean_absolute_difference_as_percent_of_the_mean_size": 0.0, "mean_absolute_difference_in_changes_between_members_as_percent_of_their_mean_size": null}, "LAK against HSE06": {"on_each_member's_sign": {"agree": 3, "disagree": 0}, "on_each_pair's_order": {"agree": 0, "disagree": 0, "too_close_to_tell": 3}, "mean_difference": 0.0, "mean_absolute_difference_as_percent_of_the_mean_size": 0.0, "mean_absolute_difference_in_changes_between_members_as_percent_of_their_mean_size": null}}}, {"quantity": "the change in the gap between the host's band edges, at the undoped lattice, in eV", "methods_and_checks": ["Plane-wave PAW calculations in VASP 6.6.1 (our patched build) of ordered supercells with the undoped lattice, on r²SCAN's structures (with rVV10 in a layered host), with no spin–orbit coupling. Our own script unfolds their bands onto the host's. None of these functionals has the carriers' dynamical screening, which narrows a real doped crystal's gap, and only the hybrid has part of their exchange. The gap's narrowing by carriers missed our check: for Si in β-Ga₂O₃ and Zn in GaAs, HSE06 gave only about 12% of that inferred from measurements, and the meta-GGAs about 5%. For 11 isovalent dopants in tetrahedral hosts and In₂O₃, HSE06's change of gap, with the lattice free, always had the measured sign, and a median error of 0.02 eV, or 18% (15 to 34% in the meta-GGAs). It missed our check on the differences between one host's dopants. The array's shape matters. For 147 dopants in two shapes of cell, scaled to one concentration, r²SCAN's change of gap differed by a median of 0.012 eV (28% of it), and for one in ten by over 0.04 eV, or more than its own size. The edges are the host's own, at Γ and at 0.80 of the way from Γ to X, and each is the mean of any states that the dopant splits, at one k-point of the cell. Its own states, a split-off one or another valley may lie further into the gap."], "members": [{"member": "1.56% of the B sites (5.7×10²⁰ cm⁻³)", "HSE06": -0.076, "r²SCAN": -0.058, "TASK": -0.068, "LAK": -0.066}, {"member": "3.12% of the B sites (1.1×10²¹ cm⁻³)", "HSE06": -0.141, "r²SCAN": -0.111, "TASK": -0.131, "LAK": -0.128}, {"member": "6.25% of the B sites (2.3×10²¹ cm⁻³)", "note": "In HSE06, r²SCAN, TASK and LAK its effect on the Fermi level is uncertain.", "HSE06": -0.278, "r²SCAN": -0.215, "TASK": -0.256, "LAK": -0.253}], "agreement": {"margin": 0.01, "all methods": {"on_each_member's_sign": {"agree": 3, "disagree": 0}, "on_each_pair's_order": {"agree": 3, "disagree": 0}}, "r²SCAN against HSE06": {"on_each_member's_sign": {"agree": 3, "disagree": 0}, "on_each_pair's_order": {"agree": 3, "disagree": 0}, "mean_difference": 0.037, "mean_absolute_difference_as_percent_of_the_mean_size": 22.4, "mean_absolute_difference_in_changes_between_members_as_percent_of_their_mean_size": 22.3}, "TASK against HSE06": {"on_each_member's_sign": {"agree": 3, "disagree": 0}, "on_each_pair's_order": {"agree": 3, "disagree": 0}, "mean_difference": 0.0133, "mean_absolute_difference_as_percent_of_the_mean_size": 8.1, "mean_absolute_difference_in_changes_between_members_as_percent_of_their_mean_size": 6.9}, "LAK against HSE06": {"on_each_member's_sign": {"agree": 3, "disagree": 0}, "on_each_pair's_order": {"agree": 3, "disagree": 0}, "mean_difference": 0.016, "mean_absolute_difference_as_percent_of_the_mean_size": 9.7, "mean_absolute_difference_in_changes_between_members_as_percent_of_their_mean_size": 7.4}}}, {"quantity": "the change in the gap once the lattice is free, in eV", "methods_and_checks": ["Plane-wave PAW calculations in VASP 6.6.1 (our patched build) of ordered supercells with the undoped lattice, on r²SCAN's structures (with rVV10 in a layered host), with no spin–orbit coupling. Our own script unfolds their bands onto the host's. None of these functionals has the carriers' dynamical screening, which narrows a real doped crystal's gap, and only the hybrid has part of their exchange. The gap's narrowing by carriers missed our check: for Si in β-Ga₂O₃ and Zn in GaAs, HSE06 gave only about 12% of that inferred from measurements, and the meta-GGAs about 5%. For 11 isovalent dopants in tetrahedral hosts and In₂O₃, HSE06's change of gap, with the lattice free, always had the measured sign, and a median error of 0.02 eV, or 18% (15 to 34% in the meta-GGAs). It missed our check on the differences between one host's dopants. The array's shape matters. For 147 dopants in two shapes of cell, scaled to one concentration, r²SCAN's change of gap differed by a median of 0.012 eV (28% of it), and for one in ten by over 0.04 eV, or more than its own size. The edges are the host's own, at Γ and at 0.80 of the way from Γ to X, and each is the mean of any states that the dopant splits, at one k-point of the cell. Its own states, a split-off one or another valley may lie further into the gap. To that is added the undoped host's change of gap, in r²SCAN, under the strain that would free the doped cell."], "members": [{"member": "1.56% of the B sites (5.7×10²⁰ cm⁻³)", "HSE06": -0.061, "r²SCAN": -0.043, "TASK": -0.054, "LAK": -0.052}, {"member": "3.12% of the B sites (1.1×10²¹ cm⁻³)", "HSE06": -0.112, "r²SCAN": -0.082, "TASK": -0.102, "LAK": -0.098}, {"member": "6.25% of the B sites (2.3×10²¹ cm⁻³)", "note": "In HSE06, r²SCAN, TASK and LAK its effect on the Fermi level is uncertain.", "HSE06": -0.219, "r²SCAN": -0.156, "TASK": -0.198, "LAK": -0.195}], "agreement": {"margin": 0.01, "all methods": {"on_each_member's_sign": {"agree": 3, "disagree": 0}, "on_each_pair's_order": {"agree": 3, "disagree": 0}}, "r²SCAN against HSE06": {"on_each_member's_sign": {"agree": 3, "disagree": 0}, "on_each_pair's_order": {"agree": 3, "disagree": 0}, "mean_difference": 0.037, "mean_absolute_difference_as_percent_of_the_mean_size": 28.3, "mean_absolute_difference_in_changes_between_members_as_percent_of_their_mean_size": 28.5}, "TASK against HSE06": {"on_each_member's_sign": {"agree": 3, "disagree": 0}, "on_each_pair's_order": {"agree": 3, "disagree": 0}, "mean_difference": 0.0127, "mean_absolute_difference_as_percent_of_the_mean_size": 9.7, "mean_absolute_difference_in_changes_between_members_as_percent_of_their_mean_size": 8.9}, "LAK against HSE06": {"on_each_member's_sign": {"agree": 3, "disagree": 0}, "on_each_pair's_order": {"agree": 3, "disagree": 0}, "mean_difference": 0.0157, "mean_absolute_difference_as_percent_of_the_mean_size": 12.0, "mean_absolute_difference_in_changes_between_members_as_percent_of_their_mean_size": 9.5}}}, {"quantity": "the Fermi level's depth into the conduction band, in eV", "methods_and_checks": ["Plane-wave PAW calculations in VASP 6.6.1 (our patched build) of ordered supercells with the undoped lattice, on r²SCAN's structures (with rVV10 in a layered host), with no spin–orbit coupling. Our own script unfolds their bands onto the host's. The rise of the absorption edge, or of the Fermi level over the valence edge, missed our check: for 10 donors in oxides and GaN, HSE06's was always above the measured one, by a median of 0.24 eV, or 82%, and the meta-GGAs' by 0.23 to 0.29 eV. It had the right order in 39 of the 41 pairs of one lab's samples that differ by over 0.05 eV. Between two shapes of cell, for 120 donors and acceptors in r²SCAN, the dopant's effect on the Fermi level differed by a median of 0.006 eV (2% of its depth), and for one in ten by over 0.04 eV (9%). Its effect on the mass differed by under 4% of the mass for nine in ten."], "members": [{"member": "1.56% of the B sites (5.7×10²⁰ cm⁻³)", "HSE06": 0.178, "r²SCAN": 0.172, "TASK": 0.165, "LAK": 0.159}, {"member": "3.12% of the B sites (1.1×10²¹ cm⁻³)", "HSE06": 0.282, "r²SCAN": 0.278, "TASK": 0.281, "LAK": 0.265}, {"member": "6.25% of the B sites (2.3×10²¹ cm⁻³)", "note": "In HSE06, r²SCAN, TASK and LAK its effect on the Fermi level is uncertain.", "HSE06": 0.451, "r²SCAN": 0.435, "TASK": 0.461, "LAK": 0.432}], "agreement": {"margin": 0.03, "all methods": {"on_each_member's_sign": {"agree": 3, "disagree": 0}, "on_each_pair's_order": {"agree": 3, "disagree": 0}}, "r²SCAN against HSE06": {"on_each_member's_sign": {"agree": 3, "disagree": 0}, "on_each_pair's_order": {"agree": 3, "disagree": 0}, "mean_difference": -0.00867, "mean_absolute_difference_as_percent_of_the_mean_size": 2.9, "mean_absolute_difference_in_changes_between_members_as_percent_of_their_mean_size": 4.4}, "TASK against HSE06": {"on_each_member's_sign": {"agree": 3, "disagree": 0}, "on_each_pair's_order": {"agree": 3, "disagree": 0}, "mean_difference": -0.00133, "mean_absolute_difference_as_percent_of_the_mean_size": 2.6, "mean_absolute_difference_in_changes_between_members_as_percent_of_their_mean_size": 8.4}, "LAK against HSE06": {"on_each_member's_sign": {"agree": 3, "disagree": 0}, "on_each_pair's_order": {"agree": 3, "disagree": 0}, "mean_difference": -0.0183, "mean_absolute_difference_as_percent_of_the_mean_size": 6.0, "mean_absolute_difference_in_changes_between_members_as_percent_of_their_mean_size": 0.7}}}, {"quantity": "the electrons' optical mass, in free electron masses", "methods_and_checks": ["Plane-wave PAW calculations in VASP 6.6.1 (our patched build) of ordered supercells with the undoped lattice, on r²SCAN's structures (with rVV10 in a layered host), with no spin–orbit coupling. Our own script unfolds their bands onto the host's. The masses missed our check against measured plasma energies: for 10 pairs of host and dopant, HSE06's median error was 32%, and the meta-GGAs' 19 to 34%. In HSE06, Mo in In₂O₃ got no mass, and counts as a miss. P in Ge was within 1%, Sn in In₂O₃ about 10% too light, C in GaAs 45% too heavy, and Nb in SrTiO₃ 65% too light. Two labs' masses for Al in ZnO themselves differ by a factor of 1.8. Between two shapes of cell, for 120 donors and acceptors in r²SCAN, the dopant's effect on the Fermi level differed by a median of 0.006 eV (2% of its depth), and for one in ten by over 0.04 eV (9%). Its effect on the mass differed by under 4% of the mass for nine in ten."], "members": [{"member": "1.56% of the B sites (5.7×10²⁰ cm⁻³)", "HSE06": 0.325, "r²SCAN": 0.333, "TASK": 0.314, "LAK": 0.338}, {"member": "3.12% of the B sites (1.1×10²¹ cm⁻³)", "HSE06": 0.375, "r²SCAN": 0.374, "TASK": 0.36, "LAK": 0.39}, {"member": "6.25% of the B sites (2.3×10²¹ cm⁻³)", "note": "In HSE06, r²SCAN, TASK and LAK its effect on the Fermi level is uncertain.", "HSE06": 0.393, "r²SCAN": 0.411, "TASK": 0.392, "LAK": 0.425}], "agreement": {"margin": 0.03, "all methods": {"on_each_member's_sign": {"agree": 3, "disagree": 0}, "on_each_pair's_order": {"agree": 2, "disagree": 0, "too_close_to_tell": 1}}, "r²SCAN against HSE06": {"on_each_member's_sign": {"agree": 3, "disagree": 0}, "on_each_pair's_order": {"agree": 2, "disagree": 0, "too_close_to_tell": 1}, "mean_difference": 0.00833, "mean_absolute_difference_as_percent_of_the_mean_size": 2.5, "mean_absolute_difference_in_changes_between_members_as_percent_of_their_mean_size": 27.9}, "TASK against HSE06": {"on_each_member's_sign": {"agree": 3, "disagree": 0}, "on_each_pair's_order": {"agree": 2, "disagree": 0, "too_close_to_tell": 1}, "mean_difference": -0.009, "mean_absolute_difference_as_percent_of_the_mean_size": 2.5, "mean_absolute_difference_in_changes_between_members_as_percent_of_their_mean_size": 20.6}, "LAK against HSE06": {"on_each_member's_sign": {"agree": 3, "disagree": 0}, "on_each_pair's_order": {"agree": 2, "disagree": 0, "too_close_to_tell": 1}, "mean_difference": 0.02, "mean_absolute_difference_as_percent_of_the_mean_size": 5.5, "mean_absolute_difference_in_changes_between_members_as_percent_of_their_mean_size": 27.9}}}, {"quantity": "the electrons' optical mass over that of the undoped host's rigid bands with as many, less one, in %", "methods_and_checks": ["Plane-wave PAW calculations in VASP 6.6.1 (our patched build) of ordered supercells with the undoped lattice, on r²SCAN's structures (with rVV10 in a layered host), with no spin–orbit coupling. Our own script unfolds their bands onto the host's. Between two shapes of cell, for 120 donors and acceptors in r²SCAN, the dopant's effect on the Fermi level differed by a median of 0.006 eV (2% of its depth), and for one in ten by over 0.04 eV (9%). Its effect on the mass differed by under 4% of the mass for nine in ten."], "members": [{"member": "1.56% of the B sites (5.7×10²⁰ cm⁻³)", "HSE06": 1.0, "r²SCAN": 2.0, "TASK": 1.0, "LAK": 1.0}, {"member": "3.12% of the B sites (1.1×10²¹ cm⁻³)", "HSE06": 3.0, "r²SCAN": 1.0, "TASK": 4.0, "LAK": 4.0}, {"member": "6.25% of the B sites (2.3×10²¹ cm⁻³)", "note": "In HSE06, r²SCAN, TASK and LAK its effect on the Fermi level is uncertain.", "HSE06": 1.0, "r²SCAN": 2.0, "TASK": 1.0, "LAK": 2.0}], "agreement": {"margin": 8.0, "all methods": {"on_each_member's_sign": {"agree": 0, "disagree": 0, "too_close_to_tell": 3}, "on_each_pair's_order": {"agree": 0, "disagree": 0, "too_close_to_tell": 3}}, "r²SCAN against HSE06": {"on_each_member's_sign": {"agree": 0, "disagree": 0, "too_close_to_tell": 3}, "on_each_pair's_order": {"agree": 0, "disagree": 0, "too_close_to_tell": 3}, "mean_difference": 0.0, "mean_absolute_difference_as_percent_of_the_mean_size": null, "mean_absolute_difference_in_changes_between_members_as_percent_of_their_mean_size": null}, "TASK against HSE06": {"on_each_member's_sign": {"agree": 0, "disagree": 0, "too_close_to_tell": 3}, "on_each_pair's_order": {"agree": 0, "disagree": 0, "too_close_to_tell": 3}, "mean_difference": 0.333, "mean_absolute_difference_as_percent_of_the_mean_size": null, "mean_absolute_difference_in_changes_between_members_as_percent_of_their_mean_size": null}, "LAK against HSE06": {"on_each_member's_sign": {"agree": 0, "disagree": 0, "too_close_to_tell": 3}, "on_each_pair's_order": {"agree": 0, "disagree": 0, "too_close_to_tell": 3}, "mean_difference": 0.667, "mean_absolute_difference_as_percent_of_the_mean_size": null, "mean_absolute_difference_in_changes_between_members_as_percent_of_their_mean_size": null}}}, {"quantity": "the lattice's mean linear strain over the dopants' density, in Å³", "methods_and_checks": ["r²SCAN in VASP 6.6.1 (our patched build): the stress of an ordered supercell, relaxed at the undoped lattice, over the host's stiffness. Against measured lattices, for 17 dopants in Si, Ge, diamond, GaAs, GaSb and two oxides, the median error in the strain over the dopants' density was 0.25 Å³, or 9%, with every sign right, which passed our check. In those oxides, Nb's in SrTiO₃ was 1% too large, and Sn's in In₂O₃ 37% too small. It has no layered host."], "members": [{"member": "1.56% of the B sites (5.7×10²⁰ cm⁻³)", "r²SCAN": 8.13}, {"member": "3.12% of the B sites (1.1×10²¹ cm⁻³)", "r²SCAN": 8.14}, {"member": "6.25% of the B sites (2.3×10²¹ cm⁻³)", "note": "In HSE06, r²SCAN, TASK and LAK its effect on the Fermi level is uncertain.", "r²SCAN": 8.14}]}]}